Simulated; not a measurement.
{"formula": "C20H20F6O4PS12", "space_group": "P-1", "property": "optical response and colour of a metal", "method": {"name": "r²SCAN+rVV10", "program": "dft", "known_error": "In our tests on 21 metals, its reflectance near 633 nm missed the measured one by 4 percentage points in the median, but by 19 to 28 in copper, TiN and AuAl₂, and in an earlier test by 38 in VN."}, "notes": ["The spectrum is that of independent particles, without local fields or spin–orbit coupling. The free electrons' damping isn't calculated, but taken as 0.1 eV. The transitions between bands are smeared by 0.1 eV, and their lifetimes, which would smooth peaks and dips, are left out.", "A reflectance is a flat surface's at normal incidence, and the colour is that of its mirror reflection in daylight. They and ε are means over polarisations. The film is free-standing and has that mean ε, and the sunlight is AM1.5G. The sphere is far smaller than the wavelength, and a value for a range is a mean over photon energy. The dip is the lowest clear local minimum from 390 to 750 nm, and its place is only rough.", "The lowest plasmon is taken as the first energy at which ε₁ rises through zero with an ε₂ under 2, or under 5 if that zero is sharp. The strongest peak of energy loss can lie far higher."], "caution": "The crystal's structure or ground state is in some doubt; see the notes after the results.", "structure": {"cell": {"a": 5.662, "b": 8.867, "c": 15.851, "alpha": 101.98, "beta": 97.56, "gamma": 106.81}, "sites": [["C", "2i", 0.2915, 0.6058, 0.093], ["C", "2i", 0.3202, 0.4289, 0.1796], ["C", "2i", 0.3444, 0.9613, 0.2574], ["C", "2i", 0.3751, 0.369, 0.6416], ["C", "2i", 0.3702, 0.9733, 0.7257], ["C", "2i", 0.3938, 0.527, 0.3569], ["C", "2i", 0.3991, 0.5342, 0.8206], ["C", "2i", 0.4292, 0.3431, 0.903], ["C", "2i", 0.496, 0.162, 0.4158], ["C", "2i", 0.4956, 0.2539, 0.4964], ["H", "2i", 0.1919, 0.5007, 0.0369], ["H", "2i", 0.2209, 0.3244, 0.1229], ["H", "2i", 0.2174, 0.7045, 0.0877], ["H", "2i", 0.2568, 1.0273, 0.2194], ["H", "2i", 0.2852, 0.0572, 0.7028], ["H", "2i", 0.274, 0.8313, 0.225], ["H", "2i", 0.3289, 0.2356, 0.8483], ["H", "2i", 0.3489, 0.6452, 0.8261], ["H", "2i", 0.3037, 0.9475, 0.7845], ["H", "2i", 0.384, 0.3167, 0.964], ["P", "1a", 0, 0, 0], ["O", "2i", 0.2405, 0.5629, 0.1732], ["O", "2i", 0.3359, 0.4743, 0.892], ["S", "2i", 0.1854, 0.3856, 0.718], ["S", "2i", 0.2249, 0.3553, 0.2714], ["S", "2i", 0.2527, 0.9811, 0.3636], ["S", "2i", 0.246, 0.2016, 0.5499], ["S", "2i", 0.2521, 0.5748, 0.4453], ["S", "2i", 0.2632, 0.7819, 0.6405], ["F", "2i", 0.0271, 0.8274, 0.0099], ["F", "2i", 0.0714, 0.967, 0.9034], ["F", "2i", 0.2945, 0.0903, 0.0451]], "relaxed_in": "r²SCAN+rVV10", "starting_structure": "a measured one from the Crystallography Open Database"}, "values": {"unscreened_plasma_energy_of_free_electrons_eV": 0.72, "least_unscreened_plasma_energy_over_polarisations_eV": 0.02, "polarisation_of_plasmon_and_onset": "in the direction in which the crystal conducts best", "lowest_plasmon_eV": 0.67, "interband_onset_eV": null, "width_of_clear_window_above_plasmon_eV": 1.9, "reflectance_percent": {"450 nm": 13, "550 nm": 11, "633 nm": 9, "650 nm": 8}, "permittivity_at_633_nm": {"ε1": 3.6, "ε2": 0.12}, "dip_in_reflectance": {"wavelength_nm": 660, "reflectance_percent": 8}, "interband_ε2": {"0.5 eV": 0.02, "0.75 eV": 0.0, "1 eV": 0.0, "1.25 eV": 0.93, "1.5 eV": 0.6, "2 eV": 0.15, "3 eV": 1.9, "5 eV": 1.8}, "colour_CIELAB": {"L*": 39, "a*": 0, "b*": -7, "C*": 7}, "sunlight_absorbed_by_an_opaque_piece_percent": 88, "daylight_through_a_10_nm_film_percent": 94, "width_of_hyperbolic_range_eV": 0.33, "absorption_of_a_small_sphere_in_water_um2_per_um3": {"400 to 700 nm": 2.7, "700 to 1350 nm": 1.6}, "mean_interband_ε2_from_800_to_2500_nm": 0.38}, "ground_state": {"method": "r²SCAN+rVV10", "program": "dft", "energy_above_hull_meV_per_atom": 219, "magnetic_order": "none"}, "notes_on_the_results": {"notes": ["The free electrons' plasma energy is 0.72 eV (1.2 at 16° from a, 0.5 along b and 0.0 perpendicular to the ab plane). The plasmon is given for light polarised in the direction in which the crystal conducts best. With the transitions between bands, the lowest plasmon lies at 0.67 eV, where that polarisation's ε₁ rises through zero and ε₂, with the free electrons' part, is 0.44.", "Up to 8 eV, the mean ε₂ of the transitions between bands has local peaks of 1.8 at 1.4 eV, 2.2 at 3.1 eV, 2.0 at 4.8 eV and 3.0 at 7.0 eV. For light polarised in the direction in which the crystal conducts best, the ε₂ of the transitions between bands is already over 1 at 0.3 eV, the lowest energy that is looked at, so no onset is given. But it falls under 1 higher up. Counting only energies below 5 eV, it stays there longest from 0.33 eV, and that stretch ends at 2.57 eV. It stays under 1 from the plasmon up to 2.57 eV, which is a clear window of 1.90 eV.", "At 633 nm, depending on the polarisation, the reflectance runs from 7 to 12%, a contrast of 5 points.", "Between 0.5 and 5 eV, a small sphere of it in water absorbs with its most prominent peak at 0.50 eV, where its cross-section for each volume is 16 μm² per μm³ and ε is −3.3 + 1.0i for the polarisation that absorbs most. The sphere's plasmon needs ε₁ near −3.5 and a small ε₂.", "From 0.3 eV, the lowest energy that is looked at, to 0.63 eV the crystal is hyperbolic: ε₁ is negative for one polarisation and positive for another, and in both larger in size than ε₂. The loss matters least at 0.44 eV, where ε is −5.5 + 1.6i at 26° from a and 5.2 + 0.06i at 25° from c. Its upper end is set by the negative ε₁, and just beyond it ε is −0.41 + 0.49i nearly perpendicular to the bc plane.", "The remaining notes are on the crystal's structure and ground state.", "Its volume ends 5% smaller than in the measured structure from which it began. The calculation leaves out thermal and zero-point expansion.", "The ground state's Fermi level lies about 0.6 eV above a gap of about 0.7 eV, with 3 electrons between them for every 63 atoms, and about 0.2 eV below a gap of about 1.8 eV, with 1 hole between them for every 63 atoms. A functional without exact exchange, or a high symmetry, can spread out a carrier that the real crystal traps."]}, "run_times": {"this_property": ["r²SCAN+rVV10 single point with independent-particle optics (63 atoms, 112 k-points, 56-point k-mesh for the optics, 357 bands, k·p interpolation between the k-points): 4.4 min on 16 vCPUs (Intel Xeon)."]}}